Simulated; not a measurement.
{"material": "amorphous Ta₅₅Hf₂₇Zr₁₀Nb₈ oxide", "family": "optical oxide films and glasses", "design": {"base": "Ta", "second": "Hf", "second_percent": 27, "third": "Nb", "third_percent": 8, "fourth": "Zr", "fourth_percent": 10}, "nominal_atomic_percent": {"Hf": 8.14, "Nb": 2.41, "O": 69.83, "Ta": 16.59, "Zr": 3.02}, "method": "One cell of this glass, which learned potentials quenched from the melt and DFT then relaxed. One cell's values scatter about the glass's. Springs kept the hot anions from pairing. So fast a quench leaves more disorder than a real glass has, and the composition may really crystallise or unmix. VASP then calculated the cells in r²SCAN+rVV10 at one k-point, without spin. A cell counts as relaxed if no force is over 0.15 eV/Å. A learned potential proposes how the ions follow a strain or a field, and directions in which it slides are pinned. That can leave one cell's modulus a fifth too high. The moduli are Voigt's averages, an upper bound. Neighbours are counted within 1.32 times the cation's usual distance to its three nearest anions, and their means are over the cations. The mean bond length averages each kind of bond's median. The formation energy is from the elements' crystals and molecules, whose runs had their own cutoff and k-meshes, with no correction. The electrons' responses are plain r²SCAN's. The spectrum is of independent electrons on a finer mesh, with the empty bands raised by HSE06's shift. Tauc's line is fitted where α is 30,000 to 200,000 per cm, and no gap is given where it ends well below the cells' lowest transitions. The index is at 633 nm, from ε∞ in a finite field, with that spectrum's dispersion.", "check_against_measurements": {"summary": "Against measurements on dense films and bulk glasses of oxides and oxynitrides, this method's mean error, and its root-mean-square error in a change, were: density 1% low and 5% (45 cases); Young's modulus 18% low and 21% (29 cases); index 1% high and 3% (34 cases); dielectric constant κ 3% low and 37% (76 cases); Tauc gap 13% low and 23% (31 cases, and 1 with no value). Over amorphous materials of all sorts, they were 1% high and 2% for 50 bond lengths, and 1% high and 13% for 53 coordination numbers. No formation energy or thermal conductivity was compared.", "properties": {"density": {"bar": "met", "least_change_taken_as_resolved": "12%"}, "Young's modulus": {"bar": "missed, with an error in a change of 21% (23% among films), against a bar of 11% and 64% for predicting no change", "least_change_taken_as_resolved": "26%"}, "refractive index": {"bar": "missed, with an error in a change of 4.1% among films, against a bar of 3.5% and 19% for predicting no change", "least_change_taken_as_resolved": "7%"}, "dielectric constant κ": {"bar": "missed, with an error in a change of 37% (45% among films), against a bar of 15% and 90% for predicting no change", "least_change_taken_as_resolved": "57%"}, "Tauc gap": {"bar": "missed, with an error in a change of 23%, against a bar of 9% and 39% for predicting no change", "least_change_taken_as_resolved": "26%"}, "mean bond length": {"bar": "missed, with an error in a change of 2.7% among films, against a bar of 2% and 22% for predicting no change", "least_change_taken_as_resolved": "4%"}, "mean coordination number": {"bar": "missed, with an error in a change of 13% (15% among films), against a bar of 10% and 69% for predicting no change", "least_change_taken_as_resolved": "17%"}}}, "atoms_in_the_cell": {"Hf": 8, "Nb": 2, "O": 67, "Ta": 16, "Zr": 3}, "density_g_per_cm3": 7.614, "youngs_modulus_gpa": 92.62, "mean_coordination": 5.966, "mean_bond_length_angstrom": 2.033, "formation_energy_ev_per_atom": -3.229, "bulk_modulus_gpa": 66.591, "shear_modulus_gpa": 36.517, "failures": [], "structure_from_the_learned_potential": {"cubic_cell_side_angstrom": 10.87, "positions_angstrom": {"Hf": [[2.797, 4.262, 4.633], [4.551, 7.764, 4.231], [1.688, 1.725, 9.328], [7.561, 5.987, 4.55], [10.755, 9.41, 8.258], [9.85, 10.743, 0.177], [3.452, 5.187, 8.604], [1.4, 7.029, 3.367]], "Nb": [[5.458, 4.641, 6.295], [1.258, 1.882, 2.062]], "O": [[5.624, 6.331, 5.299], [2.713, 8.584, 3.441], [5.266, 5.835, 7.807], [6.776, 1.56, 4.303], [10.182, 5.703, 10.239], [8.848, 9.693, 7.165], [10.596, 2.89, 9.564], [6.483, 9.778, 5.383], [10.866, 8.046, 4.318], [0.996, 5.1, 3.887], [4.171, 7.209, 9.464], [6.858, 7.99, 7.917], [6.573, 1.265, 1.918], [4.643, 0.988, 6.252], [4.699, 8.066, 2.041], [0.51, 6.833, 1.607], [7.02, 0.682, 7.736], [6.452, 8.681, 10.479], [1.253, 3.206, 5.442], [4.823, 3.786, 4.525], [5.802, 1.709, 10.001], [2.335, 0.474, 5.589], [2.573, 3.485, 9.267], [7.864, 3.506, 0.301], [1.877, 9.557, 7.709], [0.488, 1.719, 7.534], [2.568, 5.673, 10.442], [5.702, 6.499, 0.499], [3.127, 6.309, 4.435], [10.431, 1.622, 1.072], [9.783, 3.728, 2.59], [3.26, 5.686, 1.88], [4.871, 10.213, 3.379], [10.438, 7.623, 7.269], [2.474, 2.945, 3.014], [8.075, 3.027, 8.488], [4.764, 3.281, 1.644], [3.959, 8.806, 5.826], [1.058, 3.764, 1.064], [9.441, 5.28, 4.844], [8.629, 10.122, 4.0], [9.703, 2.597, 5.842], [0.635, 7.813, 9.632], [2.381, 1.796, 0.38], [2.634, 8.527, 0.752], [6.659, 7.553, 3.364], [1.816, 6.024, 7.796], [8.483, 7.187, 1.072], [8.043, 0.34, 10.482], [0.185, 1.607, 3.785], [7.232, 5.538, 9.437], [5.62, 3.224, 7.815], [9.457, 9.022, 9.861], [0.377, 0.058, 9.635], [10.128, 4.804, 7.586], [7.137, 4.812, 3.001], [4.525, 10.519, 0.631], [5.064, 10.04, 7.996], [10.783, 10.381, 6.022], [10.384, 9.271, 1.373], [7.219, 4.392, 5.838], [8.311, 7.681, 5.442], [2.027, 0.137, 2.293], [4.875, 4.342, 10.096], [7.055, 9.758, 1.818], [3.31, 0.928, 8.448], [3.475, 4.376, 6.595]], "Ta": [[3.673, 6.957, 0.557], [10.421, 3.855, 4.321], [6.694, 3.72, 9.76], [6.326, 0.297, 0.359], [0.158, 6.316, 8.451], [9.766, 3.027, 7.774], [3.439, 9.792, 2.024], [10.242, 7.66, 0.363], [0.666, 1.24, 5.614], [6.754, 7.852, 1.467], [9.541, 9.012, 5.206], [3.377, 10.227, 6.851], [6.083, 7.068, 9.339], [6.747, 10.734, 3.656], [5.225, 1.355, 7.934], [6.932, 9.739, 7.173]], "Zr": [[6.11, 3.164, 3.006], [10.019, 3.841, 0.496], [3.149, 3.863, 0.614]]}}, "structure_relaxed_by_dft": {"cubic_cell_side_angstrom": 10.849, "positions_angstrom": {"Hf": [[2.761, 4.254, 4.599], [4.535, 7.702, 4.147], [1.69, 1.761, 9.308], [7.511, 6.016, 4.546], [10.721, 9.443, 8.274], [9.854, 10.792, 0.22], [3.384, 5.188, 8.474], [1.339, 7.044, 3.402]], "Nb": [[5.477, 4.389, 6.165], [1.308, 1.89, 2.06]], "O": [[5.54, 6.18, 5.167], [2.702, 8.513, 3.337], [5.235, 5.727, 7.604], [6.719, 1.621, 4.452], [10.141, 5.74, 10.227], [8.785, 9.653, 7.272], [10.664, 2.989, 9.525], [6.353, 9.692, 5.467], [10.767, 8.017, 4.374], [0.971, 5.074, 3.833], [4.18, 7.107, 9.281], [6.919, 7.918, 8.286], [6.563, 1.206, 2.091], [4.581, 0.916, 6.24], [4.744, 8.094, 1.929], [0.55, 6.855, 1.598], [6.929, 0.5, 7.794], [6.383, 9.223, 10.741], [1.216, 3.207, 5.406], [4.793, 3.684, 4.451], [5.781, 1.669, 9.964], [2.274, 0.409, 5.538], [2.747, 3.455, 9.277], [7.855, 3.504, 0.371], [1.838, 9.47, 7.673], [0.523, 1.787, 7.5], [2.558, 5.694, 10.353], [5.837, 6.711, 0.264], [3.073, 6.269, 4.36], [10.464, 1.702, 1.059], [9.727, 3.74, 2.581], [3.449, 5.739, 1.739], [4.871, 10.11, 3.418], [10.368, 7.667, 7.204], [2.558, 2.979, 2.948], [8.095, 2.737, 8.536], [4.859, 3.307, 1.465], [3.855, 8.666, 5.763], [1.085, 3.849, 1.083], [9.418, 5.343, 4.809], [8.582, 10.146, 4.245], [9.662, 2.601, 5.824], [0.583, 7.824, 9.569], [2.347, 1.823, 0.376], [2.73, 8.627, 0.597], [6.658, 7.558, 3.336], [1.663, 5.904, 7.732], [8.466, 7.274, 1.017], [8.093, 0.631, 10.608], [0.19, 1.637, 3.758], [7.426, 5.197, 9.134], [5.599, 3.093, 7.727], [9.423, 9.11, 9.9], [0.371, 0.129, 9.602], [9.909, 4.834, 7.581], [7.133, 4.784, 3.029], [4.449, 10.84, 0.788], [4.959, 9.883, 7.953], [10.705, 10.384, 6.121], [10.418, 9.303, 1.405], [7.271, 4.41, 5.893], [8.124, 7.694, 5.616], [2.001, 0.142, 2.325], [5.054, 4.547, 9.923], [7.261, 9.836, 2.016], [3.246, 0.84, 8.435], [3.437, 4.335, 6.528]], "Ta": [[3.734, 7.036, 0.378], [10.365, 3.872, 4.318], [6.713, 3.466, 9.78], [6.382, 0.214, 0.44], [0.033, 6.313, 8.401], [9.741, 3.014, 7.765], [3.463, 9.823, 2.002], [10.248, 7.708, 0.371], [0.63, 1.232, 5.592], [6.778, 8.028, 1.46], [9.479, 8.944, 5.378], [3.331, 10.112, 6.785], [6.098, 6.512, 9.152], [6.725, 10.762, 3.802], [5.147, 1.227, 7.95], [6.862, 9.547, 7.245]], "Zr": [[6.131, 3.12, 2.914], [10.033, 3.879, 0.521], [3.148, 3.944, 0.6]]}}, "run_times": ["melt and quench on the learned potential PET-MAD-S 1.6 (with VASP's single points, to correct its pressure), 6 runs (96 to 103 atoms): 5,649 to 7,547 s each on 4 vCPUs (AMD EPYC).", "r²SCAN+rVV10 relaxation in VASP, 6 runs (96 to 103 atoms): 512 to 1,317 s each on 16 vCPUs (AMD EPYC, Intel Xeon).", "r²SCAN response to a field in VASP, 4 runs (96 to 103 atoms): 1,163 to 2,489 s each on 16 vCPUs (AMD EPYC, Intel Xeon).", "r²SCAN+rVV10 force constants in VASP, 4 runs (96 to 103 atoms): 473 to 1,091 s each on 16 vCPUs (AMD EPYC, Intel Xeon).", "r²SCAN+rVV10 elastic constants in VASP, 6 runs (96 to 103 atoms): 1,268 to 1,476 s each on 16 vCPUs (AMD EPYC, Intel Xeon).", "HSE06 levels in VASP, 4 runs (96 to 103 atoms): 218 to 370 s each on 16 vCPUs (AMD EPYC, Intel Xeon).", "r²SCAN optical spectrum in VASP, 4 runs (96 to 103 atoms): 590 to 876 s each on 16 vCPUs (AMD EPYC, Intel Xeon)."]}